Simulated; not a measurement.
{"formula": "La8RuRhPt2", "space_group": "P2/m", "property": "relaxed structure and formation energy", "method": {"name": "r²SCAN", "program": "our DFT code", "known_error": "On alloys and other crystals with few anions or none in our tests, it missed measured formation enthalpies by 0.05 eV per atom and volumes by 1.5% on average. Its competing phases and elements may have used any of our builds. Put on one zero, their energies agreed within 0.13 meV per atom in nine of ten, but about one magnetic run in fifty ended in another state."}, "notes": ["A learned potential took the relaxation's first steps, and DFT finished it. No distortion of lower symmetry was looked for, except any that an order of spins or orbitals brings, so the crystal may be unstable against one.", "The values with spin–orbit coupling rest on a further run, with no atom moved. All the others leave it out. In our tests on six compounds, our DFT code and VASP differed by 0.01 eV per atom on average in the coupling's effect on the formation energy.", "The hull is built from a list of measured and predicted phases of these elements, in the same method. Most of those were relaxed by a learned potential and then loosely by DFT, which in a few left the potential's cell as it was.", "In our tests the cohesive energies of 22 transition metals missed by 0.4 eV per atom on average, and a compound carries its elements' errors in proportion.", "The states at the Fermi level are averaged over about 0.1 eV.", "A label such as La1 counts that element's sites, in the structure's order.", "The formation energy is relative to double hcp La, hcp Ru, fcc Rh and fcc Pt.", "Our list of phases has no other structure of this formula, so none was compared."], "values": {"formation_energy_eV_per_atom": -0.64, "energy_above_hull_meV_per_atom": 54, "cohesive_energy_eV_per_atom": 5.19, "band_gap_eV": 0.0, "states_at_fermi_level_per_eV_per_atom": 0.78, "unenhanced_sommerfeld_coefficient_mJ_per_K2_per_mol_of_atoms": 1.85, "density_g_per_cm3": 7.19, "volume_Å3_per_atom": 32.83, "magnetic_order": "none", "formation_energy_with_spin_orbit_eV_per_atom": -0.628, "band_gap_with_spin_orbit_eV": 0.0, "states_at_fermi_level_with_spin_orbit_per_eV_per_atom": 0.8, "dimensions_of_bonding": 3, "is_polar": false, "nearest_neighbours_Å": {"La–Ru": 2.82, "La–Rh": 2.88, "La–Pt": 2.89}, "neighbours": {"La1": "2 Pt at 2.90 Å, 1 Ru at 2.91 Å and 6 La at 3.81 to 3.90 Å", "La2": "2 Pt at 2.89 Å, 1 Rh at 2.93 Å and 6 La (1 at 3.78, 3 at 3.90 and 2 at 3.95 Å)", "La3": "1 Ru at 2.82 Å, 1 Rh at 2.88 Å, 1 Pt at 3.12 Å and 5 La at 3.65 to 3.95 Å", "Ru": "6 La (4 at 2.82 and 2 at 2.91 Å) [octahedron, angles 81 to 99°]", "Rh": "6 La (4 at 2.88 and 2 at 2.93 Å) [octahedron, angles 79 to 101°]", "Pt": "6 La (2 at 2.89, 2 at 2.90 and 2 at 3.12 Å) [octahedron, angles 80 to 100°]"}, "lowest_mixture_of_other_formulas": [{"formula": "La5RuPt2", "space_group": "Pnma", "share_of_atoms": 0.4, "formation_energy_eV_per_atom": -0.788, "structure_is_by_analogy": true}, {"formula": "La7Rh3", "space_group": "P6_3mc", "share_of_atoms": 0.278, "formation_energy_eV_per_atom": -0.572, "structure_is_from": "the Materials Project"}, {"formula": "La7Pt3", "space_group": "P6_3mc", "share_of_atoms": 0.222, "formation_energy_eV_per_atom": -0.844, "structure_is_from": "the Materials Project"}, {"formula": "La2Ru", "space_group": "Pnma", "share_of_atoms": 0.1, "formation_energy_eV_per_atom": -0.319, "structure_is_from": "OQMD"}], "energy_above_that_mixture_meV_per_atom": 54}, "structure": {"cell": {"a": 6.453, "b": 8.752, "c": 6.981, "beta": 92.35}, "sites": [["La", "2m", 0.3738, 0, 0.2487], ["La", "2n", 0.3766, 0.5, 0.2501], ["La", "4o", 0.1288, 0.2458, 0.7717], ["Ru", "1a", 0, 0, 0], ["Rh", "1b", 0, 0.5, 0], ["Pt", "2l", 0.5, 0.2505, 0.5]], "relaxed_in": "r²SCAN", "before_relaxation": {"source": "a calculated one from the Alexandria database", "space_group": "P2/m", "cell": {"a": 6.819, "b": 8.581, "c": 6.884, "beta": 91.26}, "sites": [["La", "2m", 0.3414, 0, 0.2512], ["La", "2n", 0.3452, 0.5, 0.2528], ["La", "4o", 0.157, 0.2458, 0.7738], ["Ru", "1a", 0, 0, 0], ["Rh", "1b", 0, 0.5, 0], ["Pt", "2l", 0.5, 0.2503, 0.5]]}}, "notes_on_the_results": {"notes": ["No lower state came from starting with parallel or opposed spins."]}, "run_times": {"relaxation_and_ground_state": ["The learned potential PET-MAD, first guess at the structure, which DFT may not use (12 atoms): 10 s on 4 vCPUs (AMD EPYC).", "Our DFT code, r²SCAN single point, 2 runs (12 atoms): 20 s (90 k-points, light settings) and 77 s (36 k-points, spin-polarised) on 4 vCPUs.", "Our DFT code, r²SCAN single point, 9 runs (12 atoms): from 11 s to 28 s (both of those: 90 k-points, spin-polarised, light settings) on 16 vCPUs (AMD EPYC), summing to 3.0 min.", "Our DFT code, r²SCAN relaxation, 2 runs (12 atoms, 96 k-points): 11 s (2 steps) and 51 s (11 steps) on 16 vCPUs (AMD EPYC).", "Our DFT code, r²SCAN single point with band energies (12 atoms, 108 k-points, bands at 204 k-points): 25 s on 16 vCPUs (AMD EPYC).", "Our DFT code, r²SCAN single point with density of states (12 atoms, 60 k-points, 480-point k-mesh for the density of states): 19 s on 16 vCPUs (AMD EPYC).", "Our DFT code, r²SCAN+SOC single point with density of states (12 atoms, 60 k-points, 480-point k-mesh for the density of states): 1.8 min on 16 vCPUs (AMD EPYC).", "Together these used 1.9 vCPU-hours."]}}